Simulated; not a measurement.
{"formula": "Rb2GdScS4", "space_group": "P-3m1", "property": "relaxed structure and formation energy", "method": {"name": "r²SCAN+rVV10", "program": "dft"}, "notes": ["A learned potential took the relaxation's first steps, and DFT finished it. No distortion of lower symmetry was looked for, except any that an order of spins or orbitals brings, so the crystal may be unstable against one.", "The hull is built from a list of measured and predicted phases of these elements, in the same method. Most of those were relaxed by a learned potential and then loosely by DFT, which in a few left the potential's cell as it was.", "In our tests the cohesive energies of 22 transition metals missed by 0.4 eV per atom on average, and a compound carries its elements' errors in proportion.", "A label such as S1 counts that element's sites, in the structure's order.", "Our list of phases has no other structure of this formula, so none was compared.", "Its gap is called direct or indirect in the zone of the magnetic cell, which is twice as large as the crystal's primitive cell and folds its bands.", "The gap in r²SCAN+rVV10 is typically 20 to 30% too narrow, by our tests.", "r²SCAN+rVV10 can choose the wrong magnetic order, or give one to a crystal that really has none."], "structure": {"cell": {"a": 3.959, "c": 15.172}, "sites": [["Rb", "2d", "1/3", "2/3", 0.2561], ["Gd", "1a", 0, 0, 0], ["Sc", "1b", 0, 0, 0.5], ["S", "2d", "1/3", "2/3", 0.5889], ["S", "2d", "1/3", "2/3", 0.8984]], "relaxed_in": "r²SCAN+rVV10", "before_relaxation": {"source": "a calculated one from the Open Quantum Materials Database", "space_group": "P-3m1", "cell": {"a": 3.992, "c": 15.279}, "sites": [["Rb", "2d", "1/3", "2/3", 0.2565], ["Gd", "1a", 0, 0, 0], ["Sc", "1b", 0, 0, 0.5], ["S", "2d", "1/3", "2/3", 0.5881], ["S", "2d", "1/3", "2/3", 0.8993]]}}, "values": {"formation_energy_eV_per_atom": -2.063, "energy_above_hull_meV_per_atom": 18, "cohesive_energy_eV_per_atom": 4.87, "band_gap_eV": 2.35, "gap_is_direct": true, "least_direct_gap_eV": 2.35, "density_g_per_cm3": 4.04, "volume_Å3_per_atom": 25.74, "magnetic_order": "antiferromagnetic", "kind_of_order_is_decided_in_this_method": true, "net_moment_μB_per_formula_unit": 0.0, "dimensions_of_bonding": 3, "is_polar": false, "nearest_neighbours_Å": {"Sc–S": 2.65, "Gd–S": 2.76, "Rb–S": 3.27}, "neighbours": {"Rb": "6 S (3 at 3.27 and 3 at 3.28 Å) [RbS₆ trigonal prism]", "Gd": "6 S at 2.76 Å [GdS₆ octahedron]", "Sc": "6 S at 2.65 Å [ScS₆ octahedron, angles 84 to 96°]", "S1": "3 Sc at 2.65 Å and 3 Rb at 3.28 Å", "S2": "3 Gd at 2.76 Å and 3 Rb at 3.27 Å"}, "shortest_distances_of_other_pairs_Å": {"Rb–Rb": 3.96, "Gd–Gd": 3.96, "Sc–Sc": 3.96}, "lowest_mixture_of_other_formulas": [{"formula": "RbGdS2", "space_group": "R-3m", "share_of_atoms": 0.5, "formation_energy_eV_per_atom": -2.139, "structure_is_from": "the Materials Project"}, {"formula": "RbScS2", "space_group": "R-3m", "share_of_atoms": 0.5, "formation_energy_eV_per_atom": -2.024}], "energy_above_that_mixture_meV_per_atom": 18}, "notes_on_the_results": {"notes": ["Through its 6 S, Gd shares edges with 6 Gd. Through its 6 S, Sc shares edges with 6 Sc. That count leaves out Rb.", "The formation energy is relative to bcc Rb, ferromagnetic hcp Gd, hcp Sc (ferromagnetic in r²SCAN+rVV10, unlike the real metal; the moments lower that metal by about 40 meV per Sc atom) and orthorhombic S₈."], "on_the_method": {"known_error": "On compounds with a large volume per atom in our tests, it missed measured formation enthalpies by 0.06 eV per atom and volumes by 1.7% on average. Its competing phases and elements may have used any of our builds. Put on one zero, their energies agreed within 0.13 meV per atom in nine of ten, but about one magnetic run in fifty ended in another state."}}, "run_times": {"relaxation_and_ground_state": ["The learned potential PET-OMat, first guess at the structure, which DFT may not use (8 atoms): 7 s on 4 vCPUs (Intel Xeon).", "r²SCAN+rVV10 single point, 5 runs (spin-polarised): from 13 s (8 atoms, 96 k-points, light settings) to 25 s (8 atoms, 72 k-points) on 4 vCPUs (Intel Xeon), summing to 1.7 min.", "r²SCAN+rVV10 single point, 5 runs (spin-polarised): from 11 s (16 atoms, 36 k-points, light settings) to 29 s (16 atoms, 144 k-points) on 16 vCPUs (Intel Xeon), summing to 93 s.", "r²SCAN+rVV10 relaxation (8 atoms, 72 k-points, spin-polarised, 4 steps): 5 s on 16 vCPUs (AMD EPYC).", "r²SCAN+rVV10 single point with band energies, 2 runs (16 atoms, 144 k-points, spin-polarised): 39 s (bands at 53 k-points) and 40 s (bands at 18 k-points) on 16 vCPUs (Intel Xeon).", "Together these used 54 vCPU-minutes."]}}